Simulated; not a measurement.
{"fragment": "(CH3)3CNH2", "formula": "C4H11N", "covered_by": "PF3*, 3 in the cell, or 2.9 a nm²", "face": "Ir(111)", "about": "Part of a network of reactions for the thermal atomic layer deposition of Ir on itself. The slab was cut from the crystal at rev-vdW-DF2's lattice (a = 3.859 Å), and is 11.1 Å thick, with its lowest 67% of atoms held. In rev-vdW-DF2's tests of this slab with Cl, CO and an adatom, a finer k-mesh than the energies' moved an energy of adsorption by up to 0.02 eV (1.0%), a wider cell (where the site was the same) by 0.05 eV (2.3%), and more held layers by 0.06 eV (2.9%), where the percentages are of those energies' mean size.", "method": "Plane-wave PAW DFT in our DFT code. rev-vdW-DF2 made the structures and vibrations, from starts that learned potentials proposed, and r²SCAN+rVV10, optB88-vdW and RPBE are single points on those structures. optB88-vdW is close kin to rev-vdW-DF2, so their agreement shows little. RPBE has no dispersion, so it binds large fragments too weakly, to the slab and to each other. A star marks what is adsorbed. Energies are electronic, with no zero-point energy unless they say so. PET-MAD ran with D3 dispersion. The slab is Ir96, with its lowest 64 atoms held, in a cell of 1.03 nm² by 30 Å, with a dipole correction. Its k-mesh is 2×2 shifted for structures and 3×3 shifted for energies, which are extrapolated from a Gaussian smearing of 0.2 eV. Each energy had a search for lower electronic states. rev-vdW-DF2's also tested for a magnet, and the other methods have spin only where it found one. In a bond or a structure the slab's atoms are marked (s) and the layer's (l), and z is from the slab's highest atom under the layer alone. Atoms count as bonded within 1.22 times the sum of their covalent radii plus 0.1 Å, and hollows of different stacking aren't told apart. Wavenumbers are with the slab held still, so by the reduced mass the stretch of a bond to one of its atoms is too low, by up to about half where that atom is much the lighter. The layer is held still too, so the stretch of a heavy atom's bond to one of its light atoms can be several times too low. The layer's copies are spectators, and whatever the equation names is added to them. Every structure has that same count, which stay whole on the slab but are arranged anew, and its energy is taken against the layer alone, as its own search arranged it, which needn't be the lowest way. What is added can squeeze the spectators into the rest of a small cell, which can cost more than on a wide face at this coverage. Only a metal atom that is added, bare or in a complex, may bond to spectators, and not if one of its ligands is their like. Any other bond to one counts as another species, and so as another step. Whether such a layer would form, or last at a process's temperature, isn't tested here.", "the_layer_alone_in_rev-vdW-DF2": {"copies_by_their_bonds": {"P to 1 Ir": 3}}, "known_errors": ["Against 9 binding energies of H, O and small molecules on Ru, Rh and Ir, derived from measurements, the mean absolute error was 0.33 eV (29% of the mean size) in rev-vdW-DF2, 0.49 (43%) in r²SCAN+rVV10, 0.33 (29%) in optB88-vdW and 0.29 (25%) in RPBE. In rev-vdW-DF2, all of them were too strong. RPBE's error is mostly that of NH₃ and two alkanes, which it binds too weakly or not at all. In rev-vdW-DF2, 7 differences between them of over 0.2 eV (0.61 on average) were 25% off, and 100% had the right sign. So rev-vdW-DF2 missed our pass mark (0.2 eV and 25%, with differences under 50% off and 85% right in sign). Trends between faces are barely tested. No measured case had a halogen, a precursor or a large ligand, or was on Mo or a compound.", "That check is of clean faces. Among spectators only two values were checked, water's binding among O on Ru and CO's barrier to burning among O on Rh (with 0.44 of a layer, against the measured 0.5), and the mean absolute error was 0.18 eV (20% of the mean size) in rev-vdW-DF2, 0.33 (37%) in r²SCAN+rVV10, 0.18 (21%) in optB88-vdW and 0.27 (30%) in RPBE. These are too few for a pass.", "A lower arrangement may exist. A fragment that is no step's reactant has seldom had such a start.", "Of 161 random states and tops on covered faces, a search twice as long from another seed found one lower by over 0.1 eV for 29 (18%), by 1.12 eV at most, and only a higher one for 25. It found one for 1 of the 2 that had none.", "In 14 random cases with no spin in the narrower cells, VASP's r²SCAN+rVV10 gave the saddles' heights over their two ends within 0.008 eV of this program's on average (1.0% of their mean size), and 0.04 eV at worst."], "search": "The learned potential PET-MAD relaxed 72 starts, and then 32 changes to the lowest. Another learned potential relaxed the lowest again. DFT relaxed 3 of the proposed structures.", "reaction": "(CH3)3CNH2(g) → (CH3)3CNH2*", "its_energy_eV": {"covered": {"rev-vdW-DF2": -1.69, "r²SCAN+rVV10": -1.91, "optB88-vdW": -1.85, "RPBE": -0.33, "range": "1.58 eV, 109% of their mean size (0.22 eV without RPBE)", "signs": "agree"}, "clean": {"rev-vdW-DF2": -1.57, "r²SCAN+rVV10": -1.83, "optB88-vdW": -1.62, "RPBE": -0.43}}, "rise_from_the_clean_face_eV": {"rev-vdW-DF2": -0.12, "r²SCAN+rVV10": -0.08, "optB88-vdW": -0.23, "RPBE": 0.1, "range": "0.33 eV, 249% of their mean size (0.15 eV without RPBE)", "signs": "differ, but only by RPBE's"}, "in_rev-vdW-DF2": {"bonded": "N to 1 Ir", "bonded_on_the_clean_face": "N to 1 Ir", "bonds_to_the_slab_Å": {"N14–Ir(s)": [2.18]}, "own_bonds_Å": {"C1–C5": 1.52, "C5–C6": 1.52, "C5–C10": 1.54, "C5–N14": 1.51}, "bader_charge_e": 0.26, "bader_charges_e": {"C1": 0.01, "C5": 0.3, "C6": 0.01, "C10": 0.01, "N14": -0.92}, "work_function_eV": {"the_layer_alone": 5.55, "with_it": 4.64}, "wavenumbers_cm-1": "55 69 74 115 145 206 224 268 281 326 362 405 438 551 657 738 853 913 922 940 996 1009 1117 1121 1168 1246 1306 1351 1353 1379 1411 1414 1419 1435 1451 1455 1549 2884 2901 2937 2979 2983 3003 3015 3019 3024 3267 3325", "to_the_nearest_spectators_Å": ["H16–F(l) 2.69", "H7–F(l) 2.72", "H3–P(l) 3.38"], "structure_Å": "C1 0.00 0.00 3.20; H2 0.66 -0.12 4.07; H3 0.61 -0.11 2.29; H4 -0.40 1.03 3.21; C5 -1.12 -1.03 3.23; C6 -0.58 -2.46 3.17; H7 -1.40 -3.19 3.17; H8 0.07 -2.65 4.03; H9 0.02 -2.60 2.26; C10 -1.98 -0.84 4.49; H11 -1.37 -1.00 5.39; H12 -2.81 -1.57 4.51; H13 -2.40 0.17 4.53; N14 -2.04 -0.80 2.06; H15 -2.84 -1.44 2.15; H16 -2.45 0.15 2.16; Ir(s) -1.65 -0.89 -0.09; F(l) -3.74 2.41 2.85; F(l) -3.90 -4.24 2.91; P(l) 3.90 -0.89 2.15"}, "run_times": ["a search for a fragment's layers with the learned potential PET-MAD (128 atoms): 2,328 s on 16 vCPUs (AMD EPYC).", "anneals by molecular dynamics, and relaxations with a learned potential, and not DFT (108 atoms): 124 s on one shared H100.", "relaxations with a learned potential, and not DFT, 2 runs (108 to 124 atoms): 2 s each on one shared H100.", "rev-vdW-DF2 relaxation of a slab in our DFT code, 8 runs (108 to 124 atoms): 72 to 330 s each on 16 vCPUs (AMD EPYC, Intel Xeon).", "rev-vdW-DF2 single point on a slab in our DFT code, with a search for lower electronic states, 4 runs (108 to 124 atoms): 66 to 738 s each on 16 vCPUs (AMD EPYC, Intel Xeon).", "a search for a fragment's poses with the learned potential PET-MAD (112 atoms): 817 s on 16 vCPUs (AMD EPYC).", "a search for a fragment's poses among spectators with the learned potential PET-MAD (124 atoms): 580 s on 16 vCPUs (AMD EPYC).", "r²SCAN+rVV10 single point on a slab in our DFT code, with a search for lower electronic states, 2 runs (108 to 124 atoms): 377 to 526 s each on 16 vCPUs (Intel Xeon).", "optB88-vdW single point on a slab in our DFT code, with a search for lower electronic states, 2 runs (108 to 124 atoms): 170 to 211 s each on 16 vCPUs (Intel Xeon).", "RPBE single point on a slab in our DFT code, with a search for lower electronic states, 2 runs (108 to 124 atoms): 60 to 101 s each on 16 vCPUs (AMD EPYC).", "rev-vdW-DF2 force constants of an adsorbate by finite differences in our DFT code, 3 runs (124 atoms): 814 to 1,299 s each on 16 vCPUs (AMD EPYC, Intel Xeon)."]}